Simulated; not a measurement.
{"formula": "ZrTaSe4", "space_group": "P2/m", "property": "plasma frequency and Fermi velocity", "method": {"name": "r²SCAN+rVV10", "program": "The DFT code and BoltzTraP2 26.3.1", "known_error": "In our tests on 28 metals, its plasma frequencies missed the measured ones by 13% in the median and were mostly too high, most of all in the magnets Fe and FeSn, at 1.7 and 2.6 times the measured."}, "notes": ["BoltzTraP2 interpolated the bands from 399 irreducible k-points. The sums over the Fermi surface are at 300 K, without spin–orbit coupling. The plasma frequency is Drude's, unscreened. All electrons are taken to have one mean free path λ, which isn't calculated. Correlations that make electrons heavier are left out."], "values": {"plasma_frequency_eV": 3.4, "rms_fermi_velocity_1e5_m_per_s": 5.44, "resistivity_times_mean_free_path_1e-16_ohm_m2": 23.7, "lowest_plasma_frequency_eV": 1.13, "highest_plasma_frequency_eV": 4.33, "resistivity_times_mean_free_path_along_best_axis_1e-16_ohm_m2": 15.0, "resistivity_times_mean_free_path_along_worst_axis_1e-16_ohm_m2": 205}, "structure": {"cell": {"a": 6.3, "b": 3.617, "c": 6.228, "beta": 90.15}, "sites": [["Zr", "1a", 0, 0, 0], ["Ta", "1e", 0.5, 0.5, 0], ["Se", "2m", 0.3425, 0, 0.2562], ["Se", "2n", 0.1768, 0.5, 0.7394]], "relaxed_in": "r²SCAN+rVV10", "starting_structure": "a calculated one, made by putting other elements into a structure from the Materials Project or the Crystallography Open Database and relaxing it with the learned potential PET-OMat"}, "ground_state": {"method": "r²SCAN+rVV10", "program": "dft", "energy_above_hull_meV_per_atom": 38, "magnetic_order": "none"}, "notes_on_the_results": {"notes": ["The plasma frequency is 4.33 eV along b, 3.82 along a and 1.13 along c, with a root mean square of 3.40. On their own k-mesh, these sums have 0.35 states per eV and atom at the Fermi level.", "The resistivity times λ is 15.0 × 10⁻¹⁶ Ω m² along b, 18.1 along a and 205 along c, with a harmonic mean of 23.7."]}, "run_times": {"this_property": ["r²SCAN+rVV10 single point with band energies, 3 runs (6 atoms, 320 k-points): from 4 s (bands at 152 k-points) to 10 s (bands at 320 k-points) on 16 vCPUs (AMD EPYC), summing to 23 s.", "BoltzTraP2, band interpolation and Boltzmann transport, 2 runs (6 atoms, 3 bands): 3 s (152 irreducible k-points) and 3 s (399 irreducible k-points) on 4 vCPUs (AMD EPYC).", "Together these used 6.5 vCPU-minutes."]}}